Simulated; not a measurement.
{"formula": "Sr2CoTaO6", "space_group": "Fm-3m", "property": "lattice thermal conductivity", "of": {"temperature_K": 300}, "method": {"name": "the phonons' Boltzmann equation with three-phonon, four-phonon and isotope scattering, and wave-like tunnelling between branches, on forces from r²SCAN+U", "program": "The DFT code, phono3py 4.13 and FourPhonon 1.3, with our own scripts for the force constants", "known_error": "In our test of r²SCAN near 300 K on 44 crystals that are bonded in three dimensions, it lay typically 13% above single crystals' measured values and 50% above polycrystals', and one in ten was off by a factor of 2."}, "notes": ["The crystal is taken as perfectly ordered, and any mixing of its elements on one kind of site, as in a solid solution, would usually lower the conductivity, and greatly if their masses differ widely.", "The conductivity is a mean over directions, for the perfect lattice as it is at 0 K, whether or not that survives to this temperature.", "The force constants were fitted to the forces in 52 randomly displaced supercells, with Born charges found by perturbation theory with r²SCAN+U.", "The strongest bonds set the cubic forces' share, which says little of a loosely held atom.", "The carriers' medians are weighted by the heat that each mode carries, and that of the free path needn't be the product of the other two. These medians follow whichever modes still carry the heat, so more scattering can raise them.", "Branches are counted from the lowest at each wavevector.", "The phonons' mesh has 729 wavevectors, and a listed mode's share of the heat is that of all its equivalent wavevectors together. The modes nearest Γ also stand for the longer waves that the mesh misses, so their shares, and those of the lowest frequencies, depend on the mesh. The four-phonon rates are sampled at random, so the lifetime and share of a mode that is scattered mostly that way can be far off.", "Tunnelling between branches is in the conductivity, and is left out of the shares of the heat and of the medians.", "The grains' walls are taken to scatter every phonon.", "Wavevectors q are in the reciprocal axes of the conventional cell.", "The values leave out spin–orbit coupling.", "The remaining notes are on the crystal's structure and ground state.", "In a compound of low-spin Fe, Co or Ni without moments, the gap in r²SCAN+U can be too wide as well as too narrow."], "structure": {"cell": {"a": 7.773}, "sites": [["Sr", "8c", 0.25, 0.25, 0.25], ["Co", "4a", 0, 0, 0], ["Ta", "4b", 0.5, 0.5, 0.5], ["O", "24e", 0.2464, 0, 0]], "relaxed_in": "r²SCAN+U (U = 2.3 eV on Co)", "starting_structure": "a calculated one from the Open Quantum Materials Database"}, "values": {"conductivity_W_per_m_K": 7.9, "isotopically_pure_conductivity_W_per_m_K": 8.0, "conductivity_in_100_nm_grains_W_per_m_K": 6.6, "frequency_below_which_heat_is_carried_in_100_nm_grains_cm-1": {"50%": 140, "90%": 371}, "percent_of_heat_by_the_lowest_three_branches_in_100_nm_grains": 31, "lattice_thermal_diffusivity_mm2_per_s": 2.9, "isochoric_heat_capacity_MJ_per_m3_K": 2.75, "heat_carriers": {"median_free_path_nm": 7.3, "median_speed_km_per_s": 3.5, "median_lifetime_ps": 2.1, "percent_of_heat_capacity_that_carries_half_the_heat": 5.0}, "frequency_below_which_heat_is_carried_cm-1": {"50%": 121, "90%": 358}, "percent_of_heat_by_frequency_cm-1": {"0 to 50": 10, "50 to 100": 30, "100 to 150": 20, "150 to 200": 16, "200 to 250": 4, "250 to 300": 3, "300 to 350": 5, "350 to 400": 6, "400 to 450": 2, "over 450": 4}, "percent_of_heat_by_branch": {"1": 12, "2": 13, "3": 12, "4": 10, "5": 2, "6": 7, "7 to 30": 42}, "modes_that_carry_the_most_heat": [{"branch": 4, "at": "q = (1/3, 1/9, 1/9)", "equivalent_wavevectors": 24, "frequency_cm-1": 102, "speed_km_per_s": 5.5, "lifetime_ps": 6.9, "percent_of_heat": 4.1}, {"branch": 3, "at": "q = (2/9, 2/9, 0)", "equivalent_wavevectors": 12, "frequency_cm-1": 87, "speed_km_per_s": 5.9, "lifetime_ps": 10, "percent_of_heat": 3.9}, {"branch": 3, "at": "q = (1/9, 1/9, 1/9)", "equivalent_wavevectors": 8, "frequency_cm-1": 54, "speed_km_per_s": 6.4, "lifetime_ps": 9.2, "percent_of_heat": 3.6}, {"branch": 4, "at": "q = (2/9, 0, 0)", "equivalent_wavevectors": 6, "frequency_cm-1": 65, "speed_km_per_s": 6.6, "lifetime_ps": 12, "percent_of_heat": 3.4}, {"branch": 1, "at": "q = (1/9, 1/9, 1/9)", "equivalent_wavevectors": 8, "frequency_cm-1": 34, "speed_km_per_s": 3.9, "lifetime_ps": 19, "percent_of_heat": 2.9}, {"branch": 2, "at": "q = (1/9, 1/9, 1/9)", "equivalent_wavevectors": 8, "frequency_cm-1": 34, "speed_km_per_s": 3.9, "lifetime_ps": 19, "percent_of_heat": 2.9}, {"branch": 1, "at": "q = (2/9, 0, 0)", "equivalent_wavevectors": 6, "frequency_cm-1": 37, "speed_km_per_s": 3.6, "lifetime_ps": 25, "percent_of_heat": 2.3}, {"branch": 2, "at": "q = (2/9, 0, 0)", "equivalent_wavevectors": 6, "frequency_cm-1": 37, "speed_km_per_s": 3.6, "lifetime_ps": 25, "percent_of_heat": 2.3}], "heat_capacity_weighted_anharmonic_linewidth_percent_of_frequency": 1.9, "cubic_forces_at_classical_thermal_displacements_percent_of_harmonic": 13, "four_phonon_percent_of_heat_carrying_phonons_scattering": 18, "tunnelling_percent_of_conductivity": 8}, "ground_state": {"method": "r²SCAN+U", "program": "dft", "energy_above_hull_meV_per_atom": 0, "magnetic_order": "none"}, "notes_on_the_results": {"notes": ["The conductivity would be 25% higher without four-phonon scattering, and 4% lower in the relaxation-time approximation.", "Our own correction for the longest sound waves, which phono3py's mesh samples poorly, gives 8% of the conductivity.", "Tunnelling isn't calculated again for the mean values without four-phonon scattering, with one isotope of each element and in grains, but is held at 0.62 W/(m K).", "By the fitted force constants, the lowest optical mode at Γ is 43 cm⁻¹, with 100% of its kinetic energy on O; and the lowest mode of the waves that double the cell, at X, is 89 cm⁻¹, moving the atoms mostly across the wavevector, with 100% of its kinetic energy on O. But a separate calculation by frozen waves gave 31 cm⁻¹ for the lowest optical mode at Γ. So at least one of the two calculations is off there, and the conductivity may be too.", "A separate calculation of its harmonic spectrum, by frozen waves, found no imaginary mode at its own wavevectors."]}, "run_times": {"this_property": ["Drawing of randomly displaced supercells: 1 s on 4 vCPUs (AMD EPYC).", "r²SCAN+U single point, 54 runs: from 11 s (30 atoms, 9 k-points) to 45 s (40 atoms, 12 k-points) on 4 vCPUs (AMD EPYC), summing to 20 min.", "r²SCAN+U single point, 2 runs (50 atoms, 12 k-points): 13 to 14 s each on 16 vCPUs (AMD EPYC).", "r²SCAN+U DFPT permittivity and Born charges with their ground state (10 atoms, 5×5×5 k-mesh, 6×6×6 k-mesh for the field's response in a reduced basis, 10×10×10 k-mesh for the sum of the electric susceptibility): 2.1 min on 4 vCPUs (AMD EPYC).", "phono3py and FourPhonon, phonon Boltzmann transport with three-phonon scattering and randomly sampled four-phonon processes, after a fit of force constants to given forces (10 atoms, 729 three-phonon q-points): 49 s on 16 vCPUs (AMD EPYC).", "Together these used 1.8 vCPU-hours."]}}